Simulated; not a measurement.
{"formula": "Y12MgCo5", "space_group": "Immm", "property": "magnetic ground state among collinear orders", "method": {"name": "r²SCAN", "program": "dft", "known_error": "On metals of V to Ni other than oxides and halides in our tests, it told rightly whether a magnet has a net moment or is an antiferromagnet in 82 of 96, made strong magnets' net moments 14% too large on average, and gave moments to 13 of 22 that have no magnetic order. Its competing phases and elements may have used any of our builds. Put on one zero, their energies agreed within 0.13 meV per atom in nine of ten, but about one magnetic run in fifty ended in another state."}, "notes": ["The moments are spins alone, and a site's is that within a sphere whose radius is about 0.4 of its atom's shortest bond.", "A label such as Y1 counts that element's sites, in the structure's order.", "r²SCAN puts the magnetic metals Cr, Fe and Co too low in energy beside many of their compounds, so one that has been made can seem unstable, most of all where that element is among its competing phases.", "Plain r²SCAN's moments in the antiferromagnetic metals that we tested were about right where the measured ones are large, but 1 to 2 μB too high where those are about 2 μB or less. Plain r²SCAN also gives moments, small or large, to many metals that have no magnetic order."], "caution": "Some of these results are doubtful; see the notes after them.", "values": {"magnetic_order": "antiferromagnetic", "kind_of_order_is_decided_in_this_method": true, "net_moment_μB_per_formula_unit": 0.0, "site_moments_μB": {"Y1": [0.17, -0.17], "Y2": [0.08, -0.08], "Y3": [0.03, -0.03], "Mg": [0.05, -0.05], "Co1": [1.5, -1.5], "Co2": [1.05, -1.05], "Co3": [1.16, -1.16]}, "list_of_orders": [{"order": "the ground state's order (spins opposed in none of the Co3–Co3 pairs at 2.17 Å, none of the Co1–Co2 pairs at 3.69 Å, none of the Co2–Co3 pairs at 4.04 Å and all of the Co1–Co3 pairs at 4.89 Å)", "energy_meV_per_magnetic_atom": -17.6}, {"order": "spins opposed in none of the Co3–Co3 pairs at 2.17 Å, none of the Co1–Co2 pairs at 3.69 Å, all of the Co2–Co3 pairs at 4.04 Å and all of the Co1–Co3 pairs at 4.89 Å", "energy_meV_per_magnetic_atom": -3.3}, {"order": "parallel spins on Co1, Co2 and Co3", "energy_meV_per_magnetic_atom": 0}, {"order": "spins opposed in all of the Co3–Co3 pairs at 2.17 Å, none of the Co1–Co2 pairs at 3.69 Å, all of the Co2–Co3 pairs at 4.04 Å and half of the Co1–Co3 pairs at 4.89 Å (0.2 to 1.5 μB on Co)", "energy_meV_per_magnetic_atom": 9.4}]}, "structure": {"cell": {"a": 9.506, "b": 9.584, "c": 9.994}, "sites": [["Y", "8l", 0, 0.1964, 0.2894], ["Y", "8m", 0.3041, 0, 0.1841], ["Y", "8n", 0.2115, 0.3182, 0], ["Mg", "2a", 0, 0, 0], ["Co", "2c", 0.5, 0.5, 0], ["Co", "4h", 0, 0.3823, 0.5], ["Co", "4j", 0.5, 0, 0.3919]], "relaxed_in": "r²SCAN", "starting_structure": "a calculated one from the Alexandria database"}, "ground_state": {"method": "r²SCAN", "program": "dft", "energy_above_hull_meV_per_atom": 7}, "notes_on_the_results": {"notes": ["By their coarse meshes of k-points, the list's energies can be several meV off.", "Spins are parallel out to 4.08 Å, and opposed in all of the Co1–Co3 pairs at 4.87 Å and in none of the Co1–Co2 pairs at 5.92 Å. The spins form alternating (100) layers, 4.8 Å apart.", "This is the lowest state found from 23 collinear starts. The list's distances and energies, per Co, are from rougher runs with fewer k-points, on the structure relaxed from parallel spins. With the two compared states relaxed and with the full k-points, this state lies 21 meV per Co below the state whose large Co spins are parallel. The list leaves out further states, from +5.4 up."]}}